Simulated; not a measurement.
{"formula": "CuHgF4", "space_group": "I4/mcm", "property": "relaxed structure and formation energy", "method": {"name": "r²SCAN", "program": "our DFT code", "known_error": "On oxides and halides in our tests, it missed measured formation enthalpies by 0.07 eV per atom and volumes by 1% on average. Its competing phases and elements may have used any of our builds. Put on one zero, their energies agreed within 0.13 meV per atom in nine of ten, but about one magnetic run in fifty ended in another state."}, "notes": ["A learned potential took the relaxation's first steps, and DFT finished it. No distortion of lower symmetry was looked for, except any that an order of spins or orbitals brings, so the crystal may be unstable against one.", "The values with spin–orbit coupling rest on a further run, with no atom moved and the spins started along c. All the others leave it out. In our tests on six compounds, our DFT code and VASP differed by 0.01 eV per atom on average in the coupling's effect on the formation energy.", "The hull is built from a list of measured and predicted phases of these elements, in the same method. Most of those were relaxed by a learned potential and then loosely by DFT, which in a few left the potential's cell as it was.", "In our tests the cohesive energies of 22 transition metals missed by 0.4 eV per atom on average, and a compound carries its elements' errors in proportion.", "The formation energy is relative to fcc Cu, solid Hg and F₂ molecules.", "Our list of phases has no other structure of this formula, so none was compared.", "Its gap is called direct or indirect in the zone of the magnetic cell, which is twice as large as the crystal's primitive cell and folds its bands.", "r²SCAN can choose the wrong magnetic order, or give one to a crystal that really has none."], "caution": "Some of these results are doubtful; see the notes after them.", "structure": {"cell": {"a": 5.441, "c": 10.43}, "sites": [["Cu", "4d", 0, 0.5, 0], ["Hg", "4a", 0, 0, 0.25], ["F", "16l", 0.178, 0.678, 0.1252]], "relaxed_in": "r²SCAN", "before_relaxation": {"source": "a calculated one, made by putting other elements into a structure from the Materials Project or the Crystallography Open Database and relaxing it with the learned potential PET-OMat", "space_group": "I4/mcm", "cell": {"a": 5.559, "c": 10.565}, "sites": [["Cu", "4d", 0, 0.5, 0], ["Hg", "4a", 0, 0, 0.25], ["F", "16l", 0.1761, 0.6761, 0.1254]]}}, "values": {"formation_energy_eV_per_atom": -1.729, "energy_above_hull_meV_per_atom": 0, "cohesive_energy_eV_per_atom": 3.04, "band_gap_eV": 1.78, "gap_is_direct": true, "least_direct_gap_eV": 1.78, "density_g_per_cm3": 7.32, "volume_Å3_per_atom": 12.87, "magnetic_order": "antiferromagnetic", "kind_of_order_is_decided_in_this_method": true, "net_moment_μB_per_formula_unit": 0.0, "formation_energy_with_spin_orbit_eV_per_atom": -1.718, "band_gap_with_spin_orbit_eV": 1.77, "dimensions_of_bonding": 3, "is_polar": false, "nearest_neighbours_Å": {"Cu–F": 1.89, "Hg–F": 2.39}, "neighbours": {"Cu": "4 F at 1.89 Å [CuF₄ square]", "Hg": "8 F at 2.39 Å", "F": "1 Cu at 1.89 Å and 2 Hg at 2.39 Å"}, "shortest_distances_of_other_pairs_Å": {"Cu–Hg": 3.77, "Cu–Cu": 3.85, "Hg–Hg": 3.85}, "lowest_mixture_of_other_formulas": [{"formula": "CuF2", "space_group": "P2_1/c", "share_of_atoms": 0.5, "formation_energy_eV_per_atom": -1.833, "structure_is_from": "the Materials Project"}, {"formula": "HgF2", "space_group": "Fm-3m", "share_of_atoms": 0.5, "formation_energy_eV_per_atom": -1.614, "structure_is_from": "the Materials Project"}], "energy_above_that_mixture_meV_per_atom": -6}, "notes_on_the_results": {"notes": ["Through its 4 F, Cu shares corners with 8 Hg. Through its 8 F, Hg shares edges with 4 Hg, and corners with 8 Cu.", "The relaxed crystal is itself among the listed phases, one built by analogy with a form of CuCdF₄.", "Without a U, the gap in r²SCAN of a compound with moments on an open d shell can be several times too narrow."]}, "run_times": {"relaxation_and_ground_state": ["Our DFT code, r²SCAN single point, 11 runs: from 6 s (12 atoms, 36 k-points, light settings) to 30 s (24 atoms, 32 k-points, spin-polarised, light settings) on 4 vCPUs (Intel Xeon), summing to 2.9 min.", "Our DFT code, r²SCAN relaxation (12 atoms, 75 k-points, spin-polarised, 7 steps): 30 s on 4 vCPUs (Intel Xeon).", "Our DFT code, r²SCAN relaxation, 3 runs (spin-polarised, 2 steps): from 6 s (12 atoms, 245 k-points) to 17 s (24 atoms, 128 k-points) on 16 vCPUs, summing to 37 s.", "Our DFT code, r²SCAN single point with band energies, 2 runs (24 atoms, 128 k-points, spin-polarised): 16 s (bands at 43 k-points) and 17 s (bands at 12 k-points) on 16 vCPUs (Intel Xeon).", "Our DFT code, r²SCAN single point with band energies (24 atoms, 18 k-points, bands at 11 k-points, spin-polarised): 18 s on 4 vCPUs (Intel Xeon).", "Our DFT code, r²SCAN+SOC single point with band energies (24 atoms, 18 k-points, bands at 11 k-points): 28 s on 16 vCPUs (Intel Xeon).", "Together these used 41 vCPU-minutes."]}}